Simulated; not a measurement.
{"formula": "LaRhSbO6", "space_group": "P312", "property": "orbital make-up of the electronic states", "method": {"name": "r²SCAN, with Löwdin's projections of the states", "program": "our DFT code", "known_error": "In our tests on 61 crystals, our DFT code and VASP agreed within 0.05 eV on a centre and 1 point on a share nine times in ten, but another choice of orbitals often changes a share by 10 to 60% of itself, and typically moves a centre by 0.1 eV, or by 0.3 for an early metal's d and 0.7 for a metal's p."}, "notes": ["Our DFT code projects the states on free atoms' orbitals, made orthogonal by Löwdin's method, and our own script averages over energy, so counts and shares are approximate.", "A shell's centre is the mean energy of the middle 80% of its filled states, over all its element's atoms, and its marks are the means around their 10% and 90% points. Its count includes its share of the bonds, so a formally empty shell has one too.", "What a shell has below the lowest energy that is counted, as in the 2s bands of N, O and F, is left out, so its count can be short.", "Energies are from the valence-band top, and states are counted down to −12 eV, or −17 for Sb 5s. A shell may have gaps between its marks, so its centre is a mean and needn't be a level. Weight in a distant band can pull a mark far out, and the centre too.", "The shares of the highest filled and the lowest empty state are means over any states that are degenerate with them. Those within 0.3 eV can differ, since a flatter band nearby can outweigh that state.", "The rest of the states lies in shells that aren't named, such as most elements' outer s, or in no orbital, as between the atoms. Most metals' empty p shells aren't projected on, so their neighbours' counts and shares take in part of that weight.", "The d shell of La is wide enough to take in part of the neighbours' states, so its weight in the filled states can be too high.", "The f shell of La is empty in the free atom, so its count is mixed in from other states, and its weight in the filled states depends much on the projection.", "These states are calculated without spin–orbit coupling, which would split Sb 5p.", "The remaining notes are on the crystal's structure and ground state.", "The magnetic orders were compared without spin–orbit coupling, which is strong on Rh, and can change which is lowest.", "r²SCAN can choose the wrong magnetic order, or give one to a crystal that really has none."], "caution": "The crystal's structure or ground state is in some doubt; see the notes after the results.", "structure": {"cell": {"a": 5.247, "c": 5.215}, "sites": [["La", "1a", 0, 0, 0], ["Rh", "1d", "1/3", "2/3", 0.5], ["Sb", "1f", "2/3", "1/3", 0.5], ["O", "6l", -0.0002, 0.3676, 0.2896]], "relaxed_in": "r²SCAN", "starting_structure": "a calculated one, made by putting other elements into a structure from the Materials Project or the Crystallography Open Database and relaxing it with the learned potential PET-OMat"}, "values": {"filled_shells": {"La 5d": {"electrons_per_atom": 1.0, "centre_eV": -3.8, "lower_mark_eV": -6.2, "upper_mark_eV": -1.4}, "La 4f": {"electrons_per_atom": 0.2, "centre_eV": -2.72, "lower_mark_eV": -5.3, "upper_mark_eV": -0.8}, "Rh 4d": {"electrons_per_atom": 6.9, "centre_eV": -3.22, "lower_mark_eV": -6.2, "upper_mark_eV": -0.4}, "Sb 5s": {"electrons_per_atom": 0.7, "centre_eV": -8.44, "lower_mark_eV": -9.0, "upper_mark_eV": -4.7}, "Sb 5p": {"electrons_per_atom": 1.0, "centre_eV": -5.45, "lower_mark_eV": -6.4, "upper_mark_eV": -2.8}, "O 2p": {"electrons_per_atom": 4.9, "centre_eV": -3.4, "lower_mark_eV": -6.1, "upper_mark_eV": -1.4}}, "shares_within_0.3_eV_of_the_valence_band_top_percent": {"Rh 4d": 53, "O 2p": 42, "La 5d": 1, "La 4f": 1, "Sb 5p": 1, "the rest": 2}, "shares_within_0.3_eV_of_the_conduction_band_bottom_percent": {"Rh 4d": 59, "O 2p": 36, "La 5d": 1, "La 4f": 1, "Sb 5p": 1, "the rest": 2}, "shares_of_the_highest_filled_state_percent": {"Rh 4d": 50, "O 2p": 46, "La 4f": 1, "Sb 5p": 1, "the rest": 1}, "shares_of_the_lowest_empty_state_percent": {"Rh 4d": 61, "O 2p": 32, "La 5d": 2, "Sb 5p": 2, "La 4f": 1, "the rest": 1}, "other_spins_edge_below_the_valence_band_top_eV": 0.24, "other_spins_edge_above_the_conduction_band_bottom_eV": 2.14, "top_and_bottom_have_opposite_spins": false}, "ground_state": {"method": "r²SCAN", "program": "our DFT code", "energy_above_hull_meV_per_atom": 41, "magnetic_order": "ferromagnetic", "kind_of_order_is_decided_in_this_method": false}, "notes_on_the_results": {"notes": ["The remaining notes are on the crystal's structure and ground state.", "The magnetic order is undecided, since the lowest states are too close to rank with confidence.", "A distortion to a lower symmetry strains the crystal by up to 1.2% and shifts atoms by up to 0.05 Å, which is averaged out in the structure that is given.", "Without a U, the gap in r²SCAN of a compound with moments on an open d shell can be several times too narrow."]}, "run_times": {"this_property": ["Our DFT code, r²SCAN single point with density of states (9 atoms, 294 k-points, 1,584-point k-mesh for the density of states, spin-polarised): 79 s on 16 vCPUs (AMD EPYC)."]}}